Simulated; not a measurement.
{"series": "WBr2* → WBr* + Br*, on the clean faces of conductors", "what_changes": "the face", "about": "These values are gathered from the members' own records, and the series may have further members that aren't given here. A pair of members is compared in the methods that have both. The methods disagree on it if two put it in opposite orders, each by more than any stated margin, and it's otherwise too close to tell if one is within that margin. Signs are counted likewise. A percentage is null where the mean size is within the margin. Agreement between methods doesn't show that they're right.", "quantities": [{"quantity": "the reaction's energy, in eV", "methods_and_checks": ["Plane-wave PAW DFT. rev-vdW-DF2 made the structures and vibrations, from starts that learned potentials proposed, and r²SCAN+rVV10, optB88-vdW and RPBE are single points on those structures. optB88-vdW is close kin to rev-vdW-DF2, so their agreement shows little, and RPBE has no dispersion, so it binds large fragments too weakly. A star marks what is adsorbed. Each fragment is alone in its cell on a clean face, where a film that grows is crowded and rough. Energies are electronic, with no zero-point energy unless they say so. Against 9 binding energies of H, O and small molecules on Ru, Rh and Ir, derived from measurements, the mean absolute error was 0.33 eV (29% of the mean size) in rev-vdW-DF2, 0.49 (43%) in r²SCAN+rVV10, 0.33 (29%) in optB88-vdW and 0.29 (25%) in RPBE. In rev-vdW-DF2, all of them were too strong. RPBE's error is mostly that of NH₃ and two alkanes, which it binds too weakly or not at all. In rev-vdW-DF2, 7 differences between them of over 0.2 eV (0.61 on average) were 25% off, and 100% had the right sign. So rev-vdW-DF2 missed our pass mark (0.2 eV and 25%, with differences under 50% off and 85% right in sign). Trends between faces are barely tested. No measured case had a halogen, a precursor or a large ligand, or was on Mo or a compound. In all 26 whole reactions that were checked against tabulated enthalpies (of metal halides, carbonyls and RuO₄), all four methods put the way from the gaseous precursor to the film too far uphill, by a mean 1.6 to 1.9 eV a molecule (47% to 57% of the mean size). Their spread doesn't show this error, and how it's shared among the steps is unknown."], "members": [{"member": "W(110)", "rev-vdW-DF2": 0.02, "r²SCAN+rVV10": -0.11, "optB88-vdW": 0.03, "RPBE": -0.17}, {"member": "tetragonal WSi₂(112)", "rev-vdW-DF2": -0.28, "r²SCAN+rVV10": -0.3, "optB88-vdW": -0.31, "RPBE": -0.46}], "agreement": {"margin": 0.05, "all methods but RPBE": {"on_each_member's_sign": {"agree": 1, "disagree": 0, "too_close_to_tell": 1}, "on_each_pair's_order": {"agree": 1, "disagree": 0}}, "all methods": {"on_each_member's_sign": {"agree": 1, "disagree": 0, "too_close_to_tell": 1}, "on_each_pair's_order": {"agree": 1, "disagree": 0}}, "r²SCAN+rVV10 against rev-vdW-DF2": {"on_each_member's_sign": {"agree": 1, "disagree": 0, "too_close_to_tell": 1}, "on_each_pair's_order": {"agree": 1, "disagree": 0}, "mean_difference": -0.075, "mean_absolute_difference_as_percent_of_the_mean_size": 50.0, "mean_absolute_difference_in_changes_between_members_as_percent_of_their_mean_size": 36.7}, "optB88-vdW against rev-vdW-DF2": {"on_each_member's_sign": {"agree": 1, "disagree": 0, "too_close_to_tell": 1}, "on_each_pair's_order": {"agree": 1, "disagree": 0}, "mean_difference": -0.01, "mean_absolute_difference_as_percent_of_the_mean_size": 13.3, "mean_absolute_difference_in_changes_between_members_as_percent_of_their_mean_size": 13.3}, "RPBE against rev-vdW-DF2": {"on_each_member's_sign": {"agree": 1, "disagree": 0, "too_close_to_tell": 1}, "on_each_pair's_order": {"agree": 1, "disagree": 0}, "mean_difference": -0.185, "mean_absolute_difference_as_percent_of_the_mean_size": 123.3, "mean_absolute_difference_in_changes_between_members_as_percent_of_their_mean_size": 3.3}}}, {"quantity": "the barrier, as the rise from the reactants to the highest of them, the top and the products, in eV", "methods_and_checks": ["Plane-wave PAW DFT. rev-vdW-DF2 made the structures and vibrations, from starts that learned potentials proposed, and r²SCAN+rVV10, optB88-vdW and RPBE are single points on those structures. optB88-vdW is close kin to rev-vdW-DF2, so their agreement shows little, and RPBE has no dispersion, so it binds large fragments too weakly. A star marks what is adsorbed. Each fragment is alone in its cell on a clean face, where a film that grows is crowded and rough. Energies are electronic, with no zero-point energy unless they say so. Against 15 barriers of small molecules on Ru, Rh, Ir and NiAl, derived from measurements (three are those of functionals that match molecular beams, one of them RPBE), the mean absolute error was 0.41 eV (46% of the mean size) in rev-vdW-DF2, 0.50 (55%) in r²SCAN+rVV10, 0.35 (39%) in optB88-vdW and 0.16 (18%) in RPBE. On average rev-vdW-DF2 put the 7 from the gas 0.56 eV (77%) too low, the 5 splittings on the surface 0.29 eV (31%) too low and the 3 recombinations 0.28 eV (22%) too high. In rev-vdW-DF2, 29 differences between them of over 0.2 eV (0.87 on average) were 58% off, and 86% had the right sign. So rev-vdW-DF2 missed our pass mark (0.2 eV and 25%, with differences under 50% off and 85% right in sign). RPBE met it. Trends between faces are barely tested. No measured case had a halogen, a precursor or a large ligand, or was on Mo or a silicide. In all 26 whole reactions that were checked against tabulated enthalpies (of metal halides, carbonyls and RuO₄), all four methods put the way from the gaseous precursor to the film too far uphill, by a mean 1.6 to 1.9 eV a molecule (47% to 57% of the mean size). Their spread doesn't show this error, and how it's shared among the steps is unknown."], "members": [{"member": "W(110)", "rev-vdW-DF2": 0.46, "r²SCAN+rVV10": 0.44, "optB88-vdW": 0.49, "RPBE": 0.55}, {"member": "tetragonal WSi₂(112)", "rev-vdW-DF2": 0.38, "r²SCAN+rVV10": 0.5, "optB88-vdW": 0.37, "RPBE": 0.4}], "agreement": {"margin": 0.05, "all methods but RPBE": {"on_each_member's_sign": {"agree": 2, "disagree": 0}, "on_each_pair's_order": {"agree": 0, "disagree": 1}}, "all methods": {"on_each_member's_sign": {"agree": 2, "disagree": 0}, "on_each_pair's_order": {"agree": 0, "disagree": 1}}, "r²SCAN+rVV10 against rev-vdW-DF2": {"on_each_member's_sign": {"agree": 2, "disagree": 0}, "on_each_pair's_order": {"agree": 0, "disagree": 1}, "mean_difference": 0.05, "mean_absolute_difference_as_percent_of_the_mean_size": 16.7, "mean_absolute_difference_in_changes_between_members_as_percent_of_their_mean_size": 175.0}, "optB88-vdW against rev-vdW-DF2": {"on_each_member's_sign": {"agree": 2, "disagree": 0}, "on_each_pair's_order": {"agree": 1, "disagree": 0}, "mean_difference": 0.01, "mean_absolute_difference_as_percent_of_the_mean_size": 4.8, "mean_absolute_difference_in_changes_between_members_as_percent_of_their_mean_size": 50.0}, "RPBE against rev-vdW-DF2": {"on_each_member's_sign": {"agree": 2, "disagree": 0}, "on_each_pair's_order": {"agree": 1, "disagree": 0}, "mean_difference": 0.055, "mean_absolute_difference_as_percent_of_the_mean_size": 13.1, "mean_absolute_difference_in_changes_between_members_as_percent_of_their_mean_size": 87.5}}}]}